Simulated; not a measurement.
{"formula": "Ag3TaS4", "space_group": "P-43m", "property": "point defect", "of": {"defect": "Ta on Ag's site"}, "method": {"name": "HSE06 supercell at one k-point, with the atoms held where r²SCAN+rVV10 left them after a search in PBEsol, and corrected for its size", "program": "VASP 6.6.1, with our DFT code for the band gap and the permittivities, and pydefect 0.10.1 for the correction"}, "notes": ["Charges from +4 to −2 were calculated, in a supercell of 48 atoms whose images lie 10.4 Å apart. There, at one mean-value k-point, away from Γ, VASP relaxed 26 defect structures with PBEsol, and then, with r²SCAN+rVV10, the best at each charge that the defect held. A relaxation stops, often at its first step in the second functional, once it is predicted to gain under 4 meV more in the first or 8 meV in the second, and that gain is counted. One that runs out of steps may have up to 50 meV left. The size correction (after Kumagai and Oba) uses a static permittivity of 4.9.", "Where Ta has a partly filled d or f shell, its levels are less sure, since its structures and spins come from semilocal functionals, and a hybrid too can misplace such a shell.", "Each charge's spin was chosen at a k-point that splits degenerate levels, and in PBEsol unless another came close there, so a higher one may be the true one. Only the nearest neighbours are listed, so longer bonds may be left out.", "The remaining notes are on the crystal's structure and ground state.", "r²SCAN+rVV10 puts Cu's and Ag's filled d levels too high, so such a compound's gap is typically 0.6 to 1.1 eV too narrow, and can close."], "caution": "Some of these results are doubtful; see the notes after them.", "values": {"host_band_gap_eV": 2.78, "stable_charges": [1, 0, -1], "transition_levels": [{"charges": "+1/0", "above_valence_band_eV": 0.97, "below_conduction_band_eV": 1.81}, {"charges": "0/-1", "above_valence_band_eV": 2.66, "below_conduction_band_eV": 0.12}]}, "structure": {"cell": {"a": 6.015}, "sites": [["Ag", "3c", 0, 0.5, 0.5], ["Ta", "1b", 0.5, 0.5, 0.5], ["S", "4e", 0.2762, 0.2762, 0.2762]], "relaxed_in": "r²SCAN+rVV10", "starting_structure": "a calculated one, made by putting other elements into a structure from the Materials Project or the Crystallography Open Database and relaxing it with the learned potential PET-OMat"}, "ground_state": {"method": "r²SCAN+rVV10", "program": "our DFT code", "energy_above_hull_meV_per_atom": 34, "magnetic_order": "none"}, "notes_on_the_results": {"notes": ["VASP then ran HSE06 on four of the defect's structures and on the perfect cell, with the atoms held. Those are the states that were stable in r²SCAN or might become so, with any other spin that lay lowest in PBEsol but that neither of the two could hold, and the hybrid hasn't tested any other charge. The valence-band top is the perfect cell's highest level, moved by r²SCAN's step from its k-point to the true top, and the gap of 2.8 eV is HSE06's by our DFT code. These values leave out spin–orbit coupling, which narrows the ground state's gap by 0.05 eV.", "As the Fermi level rises through the gap, the defect's charge goes from +1 to 0, then −1. (+1/0) lies 0.97 eV above the valence-band top and 1.81 eV below the conduction-band bottom. (0/−1) lies 2.66 eV above the valence-band top and 0.12 eV below the conduction-band bottom.", "Counting from the valence-band top, the study from r²SCAN+rVV10's energies, in the same gap, has (+1/0) at 1.06 eV; (0/−1) at 2.51 eV.", "At a charge of +1, with one unpaired electron and 81% of the atoms' spin on three Ta, it has 4 S at 2.36 Å and 2 Ta at 3.02 Å, where Ag had 4 S at 2.53 Å and 2 Ta at 3.01 Å. At a charge of 0, it has 4 S at 2.35 Å and 2 Ta at 3.00 Å, where Ag had 4 S at 2.53 Å and 2 Ta at 3.01 Å. At a charge of −1, with one unpaired electron and 51% of the atoms' spin on one Ta, it has 4 S at 2.35 Å and 2 Ta at 3.02 Å, where Ag had 4 S at 2.53 Å and 2 Ta at 3.01 Å.", "HSE06 often makes so wide a gap too narrow, by a few tenths of an eV or, in the widest, by over 2 eV, so levels may lie further from one edge or both than is given, and one just inside the true gap may be missed."], "on_the_method": {"known_error": "This sort of defect wasn't checked systematically, but donors' levels deeper than 0.1 eV were 0.3 eV from measured ones on average, and anion vacancies' 0.5 eV."}}, "run_times": {"this_property": ["Our DFT code, r²SCAN single point, 2 runs (8 atoms): 7 s (54 k-points) and 8 s (256 k-points) on 4 vCPUs (AMD EPYC).", "Our DFT code, r²SCAN single point with band energies, 3 runs (8 atoms, 54 k-points): from 7 s (bands at 6 k-points) to 11 s (bands at 4 k-points) on 4 vCPUs, summing to 26 s.", "Our DFT code, HSE06 single point with band energies (8 atoms, 54 k-points, bands at 2 k-points): 42 s on 16 vCPUs (AMD EPYC).", "Our DFT code, r²SCAN single point with band energies (8 atoms, 5×5×5 k-mesh, bands at 4 k-points): 6 s on 4 vCPUs (AMD EPYC).", "Our DFT code, r²SCAN DFPT Γ-point phonons, permittivity and Born charges with their ground state (8 atoms, 5×5×5 k-mesh, further k-points of its own for the field's response): 24 s on 16 vCPUs (AMD EPYC).", "pydefect, finite-size charge corrections, 29 runs: 2 to 3 s each on 4 vCPUs, summing to 68 s.", "Its runs, timed or not, include those on the perfect crystal, and the semilocal search for the defect's structures."]}}